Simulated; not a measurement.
{"series": "Hf adatoms at steps of Rh", "what_changes": "the step", "about": "These values are gathered from the members' own records, and the series may have further members that aren't given here. A pair of members is compared in the methods that have both. The methods disagree on it if two put it in opposite orders, each by more than any stated margin, and it's otherwise too close to tell if one is within that margin. Signs are counted likewise. A percentage is null where the mean size is within the margin. Agreement between methods doesn't show that they're right.", "quantities": [{"quantity": "barrier for hopping along the step's foot, in eV", "methods_and_checks": ["Plane-wave PAW in the DFT code. Sites and paths were searched on a learned potential that was corrected to each member's first method, and were converged in every semilocal one, while any hybrid's values are single points. The steps lie only four to six rows apart, and wider terraces weren't tried. That, the slab's thinness and its k-mesh can each move a small value by a large part of itself. A barrier for hopping is the highest saddle on the lowest route that was found from the adatom's lowest site to a copy of it, less that site's energy. Against 5 measured barriers along steps, r²SCAN+rVV10's median error is 35% (0.27 eV), and against 10 measured Ehrlich–Schwoebel barriers it is 0.15 eV (120% of their mean size), with 0.68 eV the worst. PBEsol's are 39% and 136%, and RPBE's 30% and 98%. Always guessing the median measured value would err by 18% and 0.05 eV (44%), so both miss our marks. It was noticed afterwards that one measured descent probably counts from a trap at the step's brink. Counted so, r²SCAN+rVV10's median error falls to 0.10 eV (85%), which still misses. Real steps have kinks, at which descent can be easier."], "members": [{"member": "a B step (with a triangular microfacet) of Rh(111)", "note": "Its own record lists a doubt.", "PBEsol": 0.414, "r²SCAN+rVV10": 0.406, "RPBE": 0.363}, {"member": "a close-packed step of Rh(100)", "note": "Its own record lists a doubt.", "PBEsol": 0.636, "r²SCAN+rVV10": 0.658, "RPBE": 0.598}, {"member": "an A step (with a square microfacet) of Rh(111)", "note": "Its own record lists a doubt.", "PBEsol": 0.451, "r²SCAN+rVV10": 0.446, "RPBE": 0.434}], "agreement": {"margin": 0.02, "all methods": {"on_each_member's_sign": {"agree": 3, "disagree": 0}, "on_each_pair's_order": {"agree": 3, "disagree": 0}}, "r²SCAN+rVV10 against PBEsol": {"on_each_member's_sign": {"agree": 3, "disagree": 0}, "on_each_pair's_order": {"agree": 3, "disagree": 0}, "mean_difference": 0.003, "mean_absolute_difference_as_percent_of_the_mean_size": 2.3, "mean_absolute_difference_in_changes_between_members_as_percent_of_their_mean_size": 13.5}, "RPBE against PBEsol": {"on_each_member's_sign": {"agree": 3, "disagree": 0}, "on_each_pair's_order": {"agree": 3, "disagree": 0}, "mean_difference": -0.0353, "mean_absolute_difference_as_percent_of_the_mean_size": 7.1, "mean_absolute_difference_in_changes_between_members_as_percent_of_their_mean_size": 15.3}}}, {"quantity": "Ehrlich–Schwoebel barrier, by a hop, in eV", "methods_and_checks": ["Plane-wave PAW in the DFT code. Sites and paths were searched on a learned potential that was corrected to each member's first method, and were converged in every semilocal one, while any hybrid's values are single points. The steps lie only four to six rows apart, and wider terraces weren't tried. That, the slab's thinness and its k-mesh can each move a small value by a large part of itself. An Ehrlich–Schwoebel barrier is the descent's saddle less that of the terrace's hop. Against 5 measured barriers along steps, r²SCAN+rVV10's median error is 35% (0.27 eV), and against 10 measured Ehrlich–Schwoebel barriers it is 0.15 eV (120% of their mean size), with 0.68 eV the worst. PBEsol's are 39% and 136%, and RPBE's 30% and 98%. Always guessing the median measured value would err by 18% and 0.05 eV (44%), so both miss our marks. It was noticed afterwards that one measured descent probably counts from a trap at the step's brink. Counted so, r²SCAN+rVV10's median error falls to 0.10 eV (85%), which still misses. Real steps have kinks, at which descent can be easier."], "members": [{"member": "a B step (with a triangular microfacet) of Rh(111)", "note": "Its own record lists a doubt.", "PBEsol": 0.917, "r²SCAN+rVV10": 0.963, "RPBE": 0.84}, {"member": "a close-packed step of Rh(100)", "note": "Its own record lists a doubt.", "PBEsol": 0.947, "r²SCAN+rVV10": 1.011, "RPBE": 0.834}, {"member": "an A step (with a square microfacet) of Rh(111)", "note": "Its own record lists a doubt.", "PBEsol": 0.985, "r²SCAN+rVV10": 1.023, "RPBE": 0.895}], "agreement": {"margin": 0.02, "all methods": {"on_each_member's_sign": {"agree": 3, "disagree": 0}, "on_each_pair's_order": {"agree": 1, "disagree": 0, "too_close_to_tell": 2}}, "r²SCAN+rVV10 against PBEsol": {"on_each_member's_sign": {"agree": 3, "disagree": 0}, "on_each_pair's_order": {"agree": 2, "disagree": 0, "too_close_to_tell": 1}, "mean_difference": 0.0493, "mean_absolute_difference_as_percent_of_the_mean_size": 5.2, "mean_absolute_difference_in_changes_between_members_as_percent_of_their_mean_size": 38.2}, "RPBE against PBEsol": {"on_each_member's_sign": {"agree": 3, "disagree": 0}, "on_each_pair's_order": {"agree": 2, "disagree": 0, "too_close_to_tell": 1}, "mean_difference": -0.0933, "mean_absolute_difference_as_percent_of_the_mean_size": 9.8, "mean_absolute_difference_in_changes_between_members_as_percent_of_their_mean_size": 52.9}}}, {"quantity": "Ehrlich–Schwoebel barrier, by exchange, in eV", "methods_and_checks": ["Plane-wave PAW in the DFT code. Sites and paths were searched on a learned potential that was corrected to each member's first method, and were converged in every semilocal one, while any hybrid's values are single points. The steps lie only four to six rows apart, and wider terraces weren't tried. That, the slab's thinness and its k-mesh can each move a small value by a large part of itself. An Ehrlich–Schwoebel barrier is the descent's saddle less that of the terrace's hop. Against 5 measured barriers along steps, r²SCAN+rVV10's median error is 35% (0.27 eV), and against 10 measured Ehrlich–Schwoebel barriers it is 0.15 eV (120% of their mean size), with 0.68 eV the worst. PBEsol's are 39% and 136%, and RPBE's 30% and 98%. Always guessing the median measured value would err by 18% and 0.05 eV (44%), so both miss our marks. It was noticed afterwards that one measured descent probably counts from a trap at the step's brink. Counted so, r²SCAN+rVV10's median error falls to 0.10 eV (85%), which still misses. Real steps have kinks, at which descent can be easier."], "members": [{"member": "a B step (with a triangular microfacet) of Rh(111)", "note": "Its own record lists a doubt.", "PBEsol": 0.149, "r²SCAN+rVV10": 0.084, "RPBE": 0.077}, {"member": "a close-packed step of Rh(100)", "note": "Its own record lists a doubt.", "PBEsol": 0.239, "r²SCAN+rVV10": 0.171, "RPBE": 0.106}, {"member": "an A step (with a square microfacet) of Rh(111)", "note": "Its own record lists a doubt.", "PBEsol": 0.399, "r²SCAN+rVV10": 0.384, "RPBE": 0.309}], "agreement": {"margin": 0.02, "all methods": {"on_each_member's_sign": {"agree": 3, "disagree": 0}, "on_each_pair's_order": {"agree": 3, "disagree": 0}}, "r²SCAN+rVV10 against PBEsol": {"on_each_member's_sign": {"agree": 3, "disagree": 0}, "on_each_pair's_order": {"agree": 3, "disagree": 0}, "mean_difference": -0.0493, "mean_absolute_difference_as_percent_of_the_mean_size": 18.8, "mean_absolute_difference_in_changes_between_members_as_percent_of_their_mean_size": 21.2}, "RPBE against PBEsol": {"on_each_member's_sign": {"agree": 3, "disagree": 0}, "on_each_pair's_order": {"agree": 3, "disagree": 0}, "mean_difference": -0.0983, "mean_absolute_difference_as_percent_of_the_mean_size": 37.5, "mean_absolute_difference_in_changes_between_members_as_percent_of_their_mean_size": 24.4}}}, {"quantity": "energy at the step's foot, from the terrace, in eV", "methods_and_checks": ["Plane-wave PAW in the DFT code. Sites and paths were searched on a learned potential that was corrected to each member's first method, and were converged in every semilocal one, while any hybrid's values are single points. The steps lie only four to six rows apart, and wider terraces weren't tried. That, the slab's thinness and its k-mesh can each move a small value by a large part of itself. It is negative where the step's foot binds the adatom more strongly than the terrace does. It wasn't checked against measurements."], "members": [{"member": "a B step (with a triangular microfacet) of Rh(111)", "note": "Its own record lists a doubt.", "PBEsol": -0.901, "r²SCAN+rVV10": -0.906, "RPBE": -0.754}, {"member": "a close-packed step of Rh(100)", "note": "Its own record lists a doubt.", "PBEsol": -0.536, "r²SCAN+rVV10": -0.54, "RPBE": -0.451}, {"member": "an A step (with a square microfacet) of Rh(111)", "note": "Its own record lists a doubt.", "PBEsol": -1.157, "r²SCAN+rVV10": -1.181, "RPBE": -1.005}], "agreement": {"margin": 0.02, "all methods": {"on_each_member's_sign": {"agree": 3, "disagree": 0}, "on_each_pair's_order": {"agree": 3, "disagree": 0}}, "r²SCAN+rVV10 against PBEsol": {"on_each_member's_sign": {"agree": 3, "disagree": 0}, "on_each_pair's_order": {"agree": 3, "disagree": 0}, "mean_difference": -0.011, "mean_absolute_difference_as_percent_of_the_mean_size": 1.3, "mean_absolute_difference_in_changes_between_members_as_percent_of_their_mean_size": 3.2}, "RPBE against PBEsol": {"on_each_member's_sign": {"agree": 3, "disagree": 0}, "on_each_pair's_order": {"agree": 3, "disagree": 0}, "mean_difference": 0.128, "mean_absolute_difference_as_percent_of_the_mean_size": 14.8, "mean_absolute_difference_in_changes_between_members_as_percent_of_their_mean_size": 10.8}}}, {"quantity": "adsorption energy at the step's foot, in eV", "methods_and_checks": ["Plane-wave PAW in the DFT code. Sites and paths were searched on a learned potential that was corrected to each member's first method, and were converged in every semilocal one, while any hybrid's values are single points. The steps lie only four to six rows apart, and wider terraces weren't tried. That, the slab's thinness and its k-mesh can each move a small value by a large part of itself. An adsorption energy is from the clean slab and the free atom, and is negative where the atom binds. Against 26 measured adsorption energies of metal atoms, nearly all on metals, r²SCAN+rVV10's median error is 26% (0.53 eV; always guessing the measured median gives 15%), and it binds too strongly in 21. That misses our mark of 10%."], "members": [{"member": "a B step (with a triangular microfacet) of Rh(111)", "note": "Its own record lists a doubt.", "PBEsol": -9.119, "r²SCAN+rVV10": -8.803, "RPBE": -7.658}, {"member": "a close-packed step of Rh(100)", "note": "Its own record lists a doubt.", "PBEsol": -9.43, "r²SCAN+rVV10": -9.136, "RPBE": -7.97}, {"member": "an A step (with a square microfacet) of Rh(111)", "note": "Its own record lists a doubt.", "PBEsol": -9.415, "r²SCAN+rVV10": -9.102, "RPBE": -7.946}], "agreement": {"margin": 0.02, "all methods": {"on_each_member's_sign": {"agree": 3, "disagree": 0}, "on_each_pair's_order": {"agree": 2, "disagree": 0, "too_close_to_tell": 1}}, "r²SCAN+rVV10 against PBEsol": {"on_each_member's_sign": {"agree": 3, "disagree": 0}, "on_each_pair's_order": {"agree": 2, "disagree": 0, "too_close_to_tell": 1}, "mean_difference": 0.308, "mean_absolute_difference_as_percent_of_the_mean_size": 3.3, "mean_absolute_difference_in_changes_between_members_as_percent_of_their_mean_size": 7.1}, "RPBE against PBEsol": {"on_each_member's_sign": {"agree": 3, "disagree": 0}, "on_each_pair's_order": {"agree": 2, "disagree": 0, "too_close_to_tell": 1}, "mean_difference": 1.46, "mean_absolute_difference_as_percent_of_the_mean_size": 15.7, "mean_absolute_difference_in_changes_between_members_as_percent_of_their_mean_size": 2.9}}}]}